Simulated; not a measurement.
{"formula": "LiRaP", "space_group": "Pnma", "property": "electric field gradients and quadrupole couplings", "method": {"name": "r²SCAN+rVV10", "program": "dft", "known_error": "In our tests on 74 crystals, 83 quadrupole couplings of various elements lay typically 10% from the measured ones, and within 25% four times in five, though small ones can be far off."}, "notes": ["The gradients are for atoms at rest. Vzz is the tensor's principal value of largest size. A coupling is the size of eQVzz/h, for the isotope's tabulated quadrupole moment Q (Stone, IAEA, INDC(NDS)-0833, 2021).", "We haven't compared a gradient at Ra with measurement, so the known error doesn't cover it.", "The values leave out spin–orbit coupling.", "The remaining notes are on the crystal's structure and ground state.", "Nearly all the compounds of Ra from which the hull is built are copies of like elements' compounds, so a missing competing phase is likelier than usual.", "The gap in r²SCAN+rVV10 is typically 20 to 30% too narrow, by our tests."], "structure": {"cell": {"a": 7.799, "b": 4.455, "c": 9.464}, "sites": [["Li", "4c", 0.1099, 0.25, 0.0249], ["Ra", "4c", 0.01, 0.25, 0.6903], ["P", "4c", 0.2887, 0.25, 0.4213]], "relaxed_in": "r²SCAN+rVV10", "starting_structure": "a guess, made by putting other elements into another crystal's structure, with its cell estimated from like compounds, by learned potentials and a fit to DFT's volumes"}, "values": {"sites": {"Li": {"Vzz_1e21_V_per_m2": 0.33, "asymmetry": 0.13, "Vzz_axis": "at 76° to its shortest bond (to P)", "isotope": "7Li", "quadrupole_coupling_size_MHz": 0.315, "highest_NQR_line_MHz": 0.158}, "Ra": {"Vzz_1e21_V_per_m2": 13.4, "asymmetry": 0.4}, "P": {"Vzz_1e21_V_per_m2": 2.23, "asymmetry": 0.2}}}, "ground_state": {"method": "r²SCAN+rVV10", "program": "dft", "energy_above_hull_meV_per_atom": 0, "magnetic_order": "none"}, "notes_on_the_results": {"notes": ["Among the atoms of Li, Vzz lies along 2 different directions."]}, "run_times": {"this_property": ["r²SCAN+rVV10 single point with electric field gradients (12 atoms, 120 k-points): 40 s on 4 vCPUs (Intel Xeon)."]}}